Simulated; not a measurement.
{"formula": "Ga2HfBr6", "space_group": "P-31m", "property": "relaxed structure and formation energy", "method": {"name": "r²SCAN+rVV10", "program": "dft", "known_error": "On layered crystals in our tests, it missed measured formation enthalpies by 0.08 eV per atom and volumes by 1.9% on average. Its competing phases and elements may have used any of our builds. Put on one zero, their energies agreed within 0.13 meV per atom in nine of ten, but about one magnetic run in fifty ended in another state."}, "notes": ["A learned potential took the relaxation's first steps, and DFT finished it. No distortion of lower symmetry was looked for, except any that an order of spins or orbitals brings, so the crystal may be unstable against one.", "The values with spin–orbit coupling rest on a further run, with no atom moved. All the others leave it out.", "The hull is built from a list of measured and predicted phases of these elements, in the same method. Most of those were relaxed by a learned potential and then loosely by DFT, which in a few left the potential's cell as it was.", "In our tests the cohesive energies of 22 transition metals missed by 0.4 eV per atom on average, and a compound carries its elements' errors in proportion.", "The gap of a halide in r²SCAN+rVV10 is typically 25 to 35% too narrow, by our tests."], "caution": "Some of these results are doubtful; see the notes after them.", "structure": {"cell": {"a": 7.384, "c": 6.207}, "sites": [["Ga", "2c", "1/3", "2/3", 0], ["Hf", "1a", 0, 0, 0], ["Br", "6k", 0.289, 0, 0.2443]], "relaxed_in": "r²SCAN+rVV10", "before_relaxation": {"source": "a calculated one, made by putting other elements into a structure from the Materials Project or the Crystallography Open Database and relaxing it with the learned potential PET-OMat", "space_group": "P-31m", "cell": {"a": 7.571, "c": 6.862}, "sites": [["Ga", "2c", "1/3", "2/3", 0], ["Hf", "1a", 0, 0, 0], ["Br", "6k", 0.2835, 0, 0.2217]]}}, "values": {"formation_energy_eV_per_atom": -1.097, "energy_above_hull_meV_per_atom": 54, "cohesive_energy_eV_per_atom": 3.5, "band_gap_eV": 2.37, "gap_is_direct": false, "least_direct_gap_eV": 2.41, "density_g_per_cm3": 4.52, "volume_Å3_per_atom": 32.57, "magnetic_order": "none", "formation_energy_with_spin_orbit_eV_per_atom": -1.093, "band_gap_with_spin_orbit_eV": 2.32, "least_direct_gap_with_spin_orbit_eV": 2.32, "dimensions_of_bonding": 2, "is_polar": false, "nearest_neighbours_Å": {"Hf–Br": 2.62, "Ga–Br": 3.04}, "neighbours": {"Ga": "6 Br at 3.04 Å [GaBr₆ octahedron, angles 75 to 97°]", "Hf": "6 Br at 2.62 Å [HfBr₆ octahedron]", "Br": "1 Hf at 2.62 Å and 2 Ga at 3.04 Å"}, "lowest_mixture_of_other_formulas": [{"formula": "HfBr4", "space_group": "P2/c", "share_of_atoms": 0.556, "formation_energy_eV_per_atom": -1.57, "structure_is_by_analogy": true}, {"formula": "GaBr2", "space_group": "C2/m", "share_of_atoms": 0.333, "formation_energy_eV_per_atom": -0.838, "structure_is_from": "Alexandria"}, {"formula": "Ga", "share_of_atoms": 0.111}], "energy_above_that_mixture_meV_per_atom": 54}, "notes_on_the_results": {"notes": ["Through its 6 Br, Ga shares edges with 3 Ga and 3 Hf. Through its 6 Br, Hf shares edges with 6 Ga.", "The strongest bonds, judged by their lengths, form layers, and the shortest contact between those is Br–Br at 3.82 Å.", "The formation energy is relative to α-Ga, hcp Hf and solid Br₂.", "Another structure of this formula, one from Alexandria in space group P2_1/c, lies 31 meV per atom below the crystal. That structure has a formation energy of −1.128 eV per atom and 30.1 Å³ per atom, and is listed with 18 atoms in its primitive cell. On its own mesh of k-points, that structure's gap is 2.7 eV in r²SCAN+rVV10.", "No moments survive from a start with parallel spins.", "The band gap is indirect, from A to a point near k = (0.67, −0.33, 0.02). The least direct gap lies at A. Here k is in the reciprocal axes of the conventional cell."]}, "run_times": {"relaxation_and_ground_state": ["r²SCAN+rVV10 single point, 2 runs (9 atoms): 7 s (24 k-points) and 13 s (36 k-points, spin-polarised) on 4 vCPUs.", "r²SCAN+rVV10 relaxation (9 atoms, 36 k-points, 7 steps): 27 s on 4 vCPUs (Intel Xeon).", "r²SCAN+rVV10 relaxation (9 atoms, 150 k-points, 2 steps): 7 s on 16 vCPUs (AMD EPYC).", "r²SCAN+rVV10 single point with band energies, 3 runs (9 atoms, 36 k-points): from 11 s (bands at 23 k-points) to 18 s (bands at 49 k-points) on 4 vCPUs, summing to 40 s.", "r²SCAN+rVV10+SOC single point with band energies (9 atoms, 24 k-points, bands at 7 k-points): 7 s on 16 vCPUs (AMD EPYC).", "Together these used 9.5 vCPU-minutes."]}}